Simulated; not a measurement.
{"formula": "Sc(NH3)Cl3", "space_group": "P-1", "property": "Seebeck coefficient against doping and temperature", "of": {"carriers": "holes"}, "method": {"name": "Boltzmann equation at a constant relaxation time, on r²SCAN's bands with spin–orbit coupling and without rVV10", "program": "The DFT code and BoltzTraP2 26.3.1", "known_error": "In our only tests with gaps over 1 eV in r²SCAN, on three oxides and TiCoSb, whose gaps reach 2.2 eV, it fell short of all 14 measured coefficients, typically by a third. Our checks add no k-points between the lines that a note describes, so a value can occasionally be off by several times what they show, above all where many bands cross near an edge, as in a supercell."}, "notes": ["Each mass is that of one parabolic band with as many holes and the same conductivity or Seebeck coefficient.", "The values without an axis are for grains of all orientations side by side. In so low a symmetry the axes are the conductivity's principal ones, which are found anew at each doping and temperature.", "While one sign of carrier conducts, the coefficient depends on how the relaxation time changes with energy, and not on its length. The second set of values has scattering in proportion to the density of states, which in doped crystals missed measurements by more, nearly always falling short, and sometimes had the wrong sign.", "Doping only moves the Fermi level in the static crystal's bands, which is crude at 10²¹ per cm³. Phonon drag and polarons are left out, and whether the crystal can be so doped or so heated isn't calculated.", "The remaining notes are on the crystal's structure and ground state.", "The gap in r²SCAN+rVV10 is typically 20 to 30% too narrow, by our tests."], "caution": "Some of these results are doubtful; see the notes after them.", "structure": {"cell": {"a": 6.924, "b": 9.06, "c": 9.141, "alpha": 72.44, "beta": 78.03, "gamma": 78.82}, "sites": [["Sc", "2i", 0.0834, 0.1948, 0.4386], ["Sc", "2i", 0.3999, 0.3087, 0.0503], ["N", "2i", 0.2918, 0.2866, 0.5353], ["N", "2i", 0.2982, 0.7983, 0.0425], ["H", "2i", 0.1843, 0.7729, 0.0036], ["H", "2i", 0.2756, 0.4062, 0.4997], ["H", "2i", 0.2674, 0.2569, 0.6541], ["H", "2i", 0.2681, 0.762, 0.1613], ["H", "2i", 0.2842, 0.9177, 0.0134], ["H", "2i", 0.4386, 0.2488, 0.5034], ["Cl", "2i", 0.0889, 0.4212, 0.2019], ["Cl", "2i", 0.1061, 0.955, 0.6633], ["Cl", "2i", 0.2087, 0.6786, 0.434], ["Cl", "2i", 0.2272, 0.1912, 0.9241], ["Cl", "2i", 0.4, 0.08, 0.2863], ["Cl", "2i", 0.4137, 0.5503, 0.8299]], "relaxed_in": "r²SCAN+rVV10", "starting_structure": "a measured one from the Crystallography Open Database"}, "values": {"net_doping_per_cm3": [1e+18, 1e+19, 1e+20, 1e+21], "seebeck_coefficient_microvolt_per_K": {"300 K": [635, 437, 243, 85], "600 K": [732, 534, 337, 156], "900 K": [788, 590, 393, 202]}, "seebeck_coefficient_with_scattering_by_density_of_states_microvolt_per_K": {"300 K": [589, 391, 197, 17], "600 K": [670, 472, 275, 86], "900 K": [726, 527, 330, 137]}, "seebeck_coefficient_by_axis_microvolt_per_K": {"best conducting": {"300 K": [638, 440, 245, 84], "600 K": [731, 533, 336, 153], "900 K": [786, 588, 390, 199]}, "second": {"300 K": [615, 416, 222, 70], "600 K": [712, 514, 318, 151], "900 K": [785, 587, 390, 211]}, "third": {"300 K": [662, 464, 270, 128], "600 K": [776, 578, 380, 183], "900 K": [814, 616, 417, 215]}}, "conductivity_over_relaxation_time_1e18_per_ohm_m_s": {"300 K": [0.012, 0.12, 1.2, 8.2], "600 K": [0.0076, 0.076, 0.74, 6.0], "900 K": [0.0051, 0.051, 0.51, 4.4]}, "conductivity_over_relaxation_time_by_axis_1e18_per_ohm_m_s": {"best conducting": {"300 K": [0.029, 0.28, 2.7, 20], "600 K": [0.018, 0.18, 1.7, 14], "900 K": [0.012, 0.12, 1.2, 10]}, "second": {"300 K": [0.0063, 0.063, 0.58, 3.3], "600 K": [0.0033, 0.032, 0.31, 2.4], "900 K": [0.0021, 0.021, 0.2, 1.8]}, "third": {"300 K": [0.0022, 0.022, 0.22, 1.9], "600 K": [0.0019, 0.019, 0.19, 1.7], "900 K": [0.0015, 0.015, 0.15, 1.3]}}, "fermi_level_below_the_valence_band_top_eV": {"300 K": [-0.13, -0.07, -0.01, 0.08], "600 K": [-0.33, -0.21, -0.09, 0.04], "900 K": [-0.56, -0.38, -0.2, -0.01]}, "conductivity_mass_in_electron_masses": {"300 K": [2.3, 2.3, 2.4, 3.4], "600 K": [3.7, 3.7, 3.8, 4.7], "900 K": [5.5, 5.5, 5.6, 6.4]}, "seebeck_mass_in_electron_masses": {"300 K": [3.0, 3.0, 3.0, 3.0], "600 K": [3.2, 3.2, 3.2, 3.2], "900 K": [3.3, 3.3, 3.3, 3.3]}, "highest_power_factor_over_relaxation_time_1e10_W_per_m_K2_s": {"300 K": 8.1, "600 K": 15, "900 K": 18}, "doping_at_that_power_factor_per_cm3": {"300 K": 3e+20, "600 K": 8e+20, "900 K": 1e+21}, "seebeck_coefficient_at_that_power_factor_microvolt_per_K": {"300 K": 167, "600 K": 175, "900 K": 202}, "gap_of_these_bands_eV": 4.16}, "ground_state": {"method": "r²SCAN+rVV10", "program": "dft", "energy_above_hull_meV_per_atom": 0, "magnetic_order": "none"}, "notes_on_the_results": {"notes": ["The bands have a gap of 4.16 eV, against a gap of 4.17 eV without spin–orbit coupling.", "Within 0.3 eV of their top, the valence bands have maxima at Γ (one valley), at the zone-boundary point k = (0, 0.5, 0) (one valley, 0.08 eV lower), at Γ (one valley, 0.13 eV lower), at Γ (one valley, 0.24 eV lower) and further off at other points. Here k is in the reciprocal axes of the conventional cell. Valleys with a barrier of under 15 meV between them count as one. Where two bands cross, the interpolation can make the crossing look like a valley.", "The sums count the calculated bands' states within 1.2 eV of the band edges, with BoltzTraP2's limit on the Fermi function's argument (fd._FD_XMAX) set to 60. For the second set, our script finds the mean squared velocity at each energy in bins of 0.005 meV, on up to eight randomly shifted k-meshes.", "BoltzTraP2 interpolated the bands from 868 k-points that symmetry leaves distinct, and misses further points near the edges by about 1 meV. The crystal's lattice planes lie up to 8.6 Å apart, so each k-point near a band edge was put on a line of 16 across the zone, at right angles to those planes. As a check, the sums were repeated with lines of half as many, and with a Fourier series that is smoother from one line to the next, each time with other random shifts. That changes the given tables of Seebeck coefficients and conductivities by 1% or less, with a coefficient's size taken as at least 86 μV/K and at most 500.", "The highest power factor is sought among the dopings of 10¹⁷ to 10²¹ per cm³ that give the coefficient the carriers' own sign, and leave the Fermi level within 0.5 eV of the gap. At 900 K it is still rising at one of those limits."]}, "run_times": {"this_property": ["r²SCAN single point, 2 runs (32 atoms): 10 s (24 k-points) and 17 s (80 k-points) on 16 vCPUs (AMD EPYC).", "r²SCAN single point with band energies, 3 runs (32 atoms, 24 k-points): from 11 s (bands at 30 k-points) to 26 s (bands at 94 k-points) on 16 vCPUs (AMD EPYC), summing to 50 s.", "r²SCAN+SOC single point with band energies, 2 runs (32 atoms, 24 k-points): 1.7 min (bands at 42 k-points) and 2.0 min (bands at 141 k-points) on 16 vCPUs (Intel Xeon).", "r²SCAN+SOC single point with band energies, 4 runs (32 atoms, 24 k-points): from 4.2 min to 6.8 min (both of those: bands at 181 k-points) on 16 vCPUs (Intel Xeon), summing to 22 min.", "BoltzTraP2, band interpolation and Boltzmann transport, 3 runs (32 atoms, 29 bands): from 31 s (436 irreducible k-points) to 40 s (868 irreducible k-points) on 4 vCPUs (AMD EPYC), summing to 1.8 min.", "BoltzTraP2, band interpolation and search for valleys (32 atoms, 29 bands, 151 irreducible k-points): 2 s on 4 vCPUs (AMD EPYC).", "Together these used 7.4 vCPU-hours."]}}